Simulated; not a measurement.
{"formula": "AgBiCr4O14", "space_group": "I4", "property": "dielectric response", "method": {"name": "r²SCAN perturbation theory, at 0 K", "program": "dft", "known_error": "In our tests of r²SCAN on salts of Pb or Bi, without spin–orbit coupling, the static permittivity was typically 17% from the measured one and up to 68% (12 crystals), and no electronic permittivity under 10 was compared with a measurement."}, "notes": ["r²SCAN can greatly overstate the polar distortion of a salt of Pb or Bi, and the frequencies and the static permittivity may then be well off.", "The indices and the reflectance, at normal incidence, hold well below the gap and above the vibrations, and the polarisability is by Clausius and Mossotti's relation. A single permittivity is a mean over directions, and the single index and the reflectance follow from the mean electronic permittivity. The principal indices are listed lowest first, and the birefringence is their spread.", "Tensors have x along a and y in the plane of a and b, and a Born tensor is that of the atom at its site's listed position, with a row for each direction of the field. An element's sites are numbered in the structure's order.", "The listed frequencies are harmonic, at Γ and transverse, with each degenerate set given once, and a negative one is imaginary. Stability away from Γ wasn't calculated.", "The static permittivity is for a cell that keeps its shape, so it leaves out any part from a piezoelectric strain.", "The remaining notes are on the crystal's structure and ground state.", "With spin–orbit coupling a gap in r²SCAN is usually too narrow, so it needn't be nearer the real one than the gap without."], "caution": "Some of these results are doubtful; see the notes after them.", "values": {"static_permittivity": 22.9, "electronic_permittivity": 4.84, "ionic_permittivity": 18.1, "refractive_index": 2.2, "principal_refractive_indices": [2.062, 2.266, 2.266], "birefringence": 0.204, "reflectance_below_the_gap": 0.141, "electronic_polarisability_Å3_per_formula_unit": 39.4, "static_permittivity_tensor": [[27.3, 0, 0], [0, 27.3, 0], [0, 0, 14.2]], "electronic_permittivity_tensor": [[5.14, 0, 0], [0, 5.14, 0], [0, 0, 4.25]], "born_charges_e": [{"site": "Ag", "mean": 1.28, "tensor": [[1.34, 0.08, 0], [-0.08, 1.34, 0], [0, 0, 1.15]]}, {"site": "Bi", "mean": 6.95, "tensor": [[7.42, 0.01, 0], [-0.01, 7.42, 0], [0, 0, 6.02]]}, {"site": "Cr", "mean": 3.91, "tensor": [[4.25, -0.54, 0.29], [-0.59, 4.39, 0.31], [0.36, 0.39, 3.11]]}, {"site": "O1", "mean": -2.37, "tensor": [[-4.23, -2.94, 0], [-2.95, -2.47, 0], [0, 0, -0.4]]}, {"site": "O2", "mean": -0.92, "tensor": [[-0.52, -0.13, 0.42], [-0.11, -0.85, 0.77], [0.43, 0.61, -1.38]]}, {"site": "O3", "mean": -1.87, "tensor": [[-0.74, -0.53, -0.62], [-0.57, -2.59, -2.08], [-0.56, -1.73, -2.27]]}, {"site": "O4", "mean": -2.01, "tensor": [[-1.16, 1.1, 0.3], [1.21, -3.8, -0.83], [0.42, -0.99, -1.05]]}], "infrared_active_frequencies_cm-1": [43, 59, 68, 71, 82, 82, 98, 115, 132, 144, 146, 228, 230, 244, 326, 331, 371, 379, 383, 390, 407, 504, 823, 900, 902, 950, 968, 1003, 1013], "permittivity_that_each_adds": [2.35, 0.03, 1.33, 0.58, 0.89, 5.94, 2.14, 1.17, 0.64, 1.08, 0.35, 0.0, 0.06, 0.05, 0.0, 0.0, 0.06, 0.01, 0.02, 0.0, 0.02, 0.0, 0.69, 0.35, 0.13, 0.05, 0.02, 0.04, 0.08], "other_optical_frequencies_cm-1": [-22, 63, 96, 181, 254, 282, 339, 377, 378, 507, 883, 931, 994], "highest_polar_longitudinal_frequency_cm-1": 1053}, "structure": {"cell": {"a": 8.537, "c": 8.056}, "sites": [["Ag", "2a", 0, 0, -0.0075], ["Bi", "2a", 0, 0, 0.4107], ["Cr", "8c", 0.1205, 0.3379, 0.7104], ["O", "4b", 0, 0.5, 0.1861], ["O", "8c", 0.0724, 0.246, 0.8743], ["O", "8c", 0.0991, 0.2256, 0.5491], ["O", "8c", 0.1031, 0.8015, 0.2227]], "relaxed_in": "r²SCAN", "starting_structure": "a measured one from the Crystallography Open Database"}, "ground_state": {"method": "r²SCAN", "program": "dft", "energy_above_hull_meV_per_atom": 0, "magnetic_order": "none"}, "notes_on_the_results": {"notes": ["Of the 18.1 that the ions add to the mean permittivity, 5.94 comes from the vibration at 82 cm⁻¹ (kinetic energy 43% O, 33% Bi and 23% Cr), 2.35 from that at 43 cm⁻¹ (48% O, 23% Ag and 20% Bi) and 2.14 from that at 98 cm⁻¹ (56% O, 27% Ag and 13% Cr).", "The lowest optical vibration's kinetic energy is 84% O and 16% Cr, and the highest one's 71% O and 29% Cr.", "The lowest frequency is too near zero to tell whether the crystal would distort, since for such a vibration a real one under 30 cm⁻¹ can't be told from an imaginary one.", "By site, the lowest vibration's kinetic energy is 42% O2, 40% O3 and 16% Cr.", "The remaining notes are on the crystal's structure and ground state.", "Without spin–orbit coupling, a wide gap in r²SCAN of an oxide of Bi is typically within about 10% of the measured edge of absorption."]}, "run_times": {"this_property": ["r²SCAN DFPT Γ-point phonons, permittivity and Born charges with their ground state (20 atoms, 4×4×4 k-mesh, further k-points of its own for the field's response): 75 s on 16 vCPUs (AMD EPYC)."]}}